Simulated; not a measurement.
{"fragment": "CHOH", "formula": "CH2O", "face": "HfN(100)", "about": "Part of a network of reactions for the thermal atomic layer deposition of HfN on itself. The slab was cut from the crystal at rev-vdW-DF2's lattice (a = 4.529 Å), and is 6.9 Å thick, with its lowest 50% of atoms held and Hf and N outermost. In rev-vdW-DF2 it had the lowest surface energy of 6 endings with the film's own formula, of 6 low-index faces that aren't polar, each in its smallest cell. In rev-vdW-DF2's tests of this slab with Cl, CO and an adatom, a finer k-mesh than the energies' moved an energy of adsorption by up to 0.02 eV (1.1%), a wider cell (where the site was the same) by 0.01 eV (0.6%), and more held layers by 0.07 eV (3.0%), where the percentages are of those energies' mean size. Its low work function can bring the program's warning of density in the vacuum, but 7.5 Å more vacuum moved the energies of NH₃, NH₂ and Br by at most 0.001 eV (0.1% of their binding). Vibrations are taken on a rigid slab, so by the reduced mass the stretch of a bond to one of its N, other than H's, can be a quarter or more too low.", "method": "Plane-wave PAW DFT. rev-vdW-DF2 made the structures and vibrations, from starts that learned potentials proposed, and r²SCAN+rVV10, optB88-vdW and RPBE are single points on those structures. optB88-vdW is close kin to rev-vdW-DF2, so their agreement shows little, and RPBE has no dispersion, so it binds large fragments too weakly. A star marks what is adsorbed. Each fragment is alone in its cell on a clean face, where a film that grows is crowded and rough. Energies are electronic, with no zero-point energy unless they say so. The slab is Hf40N40, with its lowest 40 atoms held, in a cell of 1.03 nm² by 22.5 Å, with a dipole correction. Its k-mesh is 2×2 shifted for structures and 3×3 for energies, which are extrapolated from a Gaussian smearing of 0.2 eV. Each energy had a search for lower electronic states. rev-vdW-DF2's also tested for a magnet, and the other methods have spin only where it found one. Free molecules and solids were relaxed in rev-vdW-DF2 too, in cells and meshes of their own, and each method has one cutoff for them and the slab. Atoms count as bonded within 1.22 times the sum of their covalent radii plus 0.1 Å, and hollows of different stacking aren't told apart. Wavenumbers are with the slab held still, so by the reduced mass the stretch of a bond to one of its atoms is too low, by up to about half where that atom is much the lighter.", "search": "The learned potential PET-MAD relaxed 40 starts, which were made by docking it at random sites. It then tried 16 changes to the lowest. Another learned potential relaxed 96 more starts. DFT relaxed 5 of the proposed structures.", "known_errors": ["Against 9 binding energies of H, O and small molecules on Ru, Rh and Ir, derived from measurements, the mean absolute error was 0.33 eV (29% of the mean size) in rev-vdW-DF2, 0.49 (43%) in r²SCAN+rVV10, 0.33 (29%) in optB88-vdW and 0.29 (25%) in RPBE. In rev-vdW-DF2, all of them were too strong. RPBE's error is mostly that of NH₃ and two alkanes, which it binds too weakly or not at all. In rev-vdW-DF2, 7 differences between them of over 0.2 eV (0.61 on average) were 25% off, and 100% had the right sign. So rev-vdW-DF2 missed our pass mark (0.2 eV and 25%, with differences under 50% off and 85% right in sign). Trends between faces are barely tested. No measured case had a halogen, a precursor or a large ligand, or was on Mo or a compound.", "A random 75 early fragments were searched again, about three times as hard and from another seed. In rev-vdW-DF2 that found a state over 0.1 eV lower (3% of a mean formation energy) in 6 of them, by at most 0.8 eV. The larger ones among them had had about 50 to 65 starts on PET-MAD, where later ones have 112."], "formation_energy_eV": {"reaction": "CH4(g) + H2O(g) → CHOH* + 2 H2(g)", "rev-vdW-DF2": 1.89, "r²SCAN+rVV10": 1.84, "optB88-vdW": 1.7, "RPBE": 2.52, "range": "0.82 eV, 41% of their mean size (0.19 eV without RPBE)", "signs": "agree"}, "in_rev-vdW-DF2": {"bonded": "C to 1 Hf; O to 1 Hf", "bonds_to_the_slab_Å": {"C1–Hf(s)": [2.18], "O3–Hf(s)": [2.31]}, "own_bonds_Å": {"C1–H2": 1.1, "C1–O3": 1.47, "O3–H4": 0.97}, "bader_charge_e": -0.82, "bader_charges_e": {"C1": -0.23, "H2": -0.02, "O3": -1.13, "H4": 0.56}, "work_function_eV": {"clean": 2.87, "with_it": 2.77}, "d_band_centre_of_the_bonded_atoms_when_clean_eV": 1.44, "largest_move_of_a_slab_atom_Å": 0.26, "wavenumbers_cm-1": "120 175 200 283 321 479 495 787 1092 1300 2970 3611", "poses_and_their_eV_above_it_on_the_structures_mesh": [["C to 1 Hf; O to 1 Hf", 0.0], ["C to 2 Hf; O to 1 Hf", 0.05], ["C to 2 Hf; O to 1 Hf", 0.11], ["C to 2 Hf and 1 N; O to 1 Hf", 0.21]], "structure_Å": "C1 0.00 0.00 2.14; H2 0.10 -0.28 3.20; O3 -0.46 1.39 2.09; H4 -0.61 1.77 2.98; Hf(s) 0.26 -0.78 0.12; Hf(s) -0.75 2.23 -0.04"}, "run_times": ["a search for a fragment's poses with the learned potential PET-MAD (84 atoms): 136 s on 16 vCPUs (Intel Xeon).", "relaxations with a learned potential, and not DFT (84 atoms): 13 s on one shared H100.", "rev-vdW-DF2 relaxation of a slab, 6 runs (80 to 84 atoms): 41 to 544 s each on 16 vCPUs (AMD EPYC, Intel Xeon).", "rev-vdW-DF2 single point on a slab, with a search for lower electronic states, 4 runs (80 to 84 atoms): 29 to 679 s each on 16 vCPUs (AMD EPYC, Intel Xeon).", "r²SCAN+rVV10 single point on a slab, with a search for lower electronic states, 2 runs (80 to 84 atoms): 310 to 399 s each on 16 vCPUs (Intel Xeon).", "optB88-vdW single point on a slab, with a search for lower electronic states, 2 runs (80 to 84 atoms): 164 to 168 s each on 16 vCPUs (Intel Xeon).", "RPBE single point on a slab, with a search for lower electronic states, 2 runs (80 to 84 atoms): 51 to 105 s each on 16 vCPUs (AMD EPYC).", "rev-vdW-DF2 force constants of an adsorbate by finite differences in the DFT code (84 atoms): 511 s on 16 vCPUs (Intel Xeon)."]}